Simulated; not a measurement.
{"formula": "C11H8Br3O7Re", "space_group": "P-1", "property": "Bader charges", "method": {"name": "r²SCAN+rVV10, with Bader's analysis of the density", "program": "our DFT code", "known_error": "In our tests on over 100 crystals, our DFT code's and VASP's mean charges of an element differed by 0.01 e in the median, and by about 0.3 e at most, in perchlorates, where our DFT code's match a calculation with all the electrons."}, "notes": ["Sites are numbered by element in the order of the structure's list, and are given only where an element's atoms differ by 0.05 e or more.", "A Bader charge is not an oxidation state: in a salt it's usually smaller, and in an alloy it also counts how the atoms share the space.", "Our own script averages the atoms' charges, and gives any maximum of the density on a bond between two like atoms of a non-metal or metalloid to those atoms.", "The values leave out spin–orbit coupling.", "The remaining notes are on the crystal's structure and ground state.", "In a crystal of molecules, the gap in r²SCAN+rVV10 was typically 35 to 45% narrower than by G₀W₀ in our tests."], "structure": {"cell": {"a": 8.902, "b": 9.358, "c": 9.86, "alpha": 108.96, "beta": 95.07, "gamma": 101.62}, "sites": [["Re", "2i", 0.0426, 0.0096, 0.2564], ["H", "2i", 0.0951, 0.874, 0.9303], ["H", "2i", 0.2106, 0.9025, 0.8213], ["H", "2i", 0.2421, 0.6148, 0.6599], ["H", "2i", 0.2441, 0.6812, 0.1965], ["H", "2i", 0.2523, 0.6623, 0.5007], ["H", "2i", 0.3251, 0.9093, 0.6354], ["H", "2i", 0.4261, 0.6674, 0.6102], ["H", "2i", 0.4785, 0.6067, 0.8387], ["C", "2i", 0.0456, 0.1873, 0.4196], ["C", "2i", 0.116, 0.3095, 0.9435], ["C", "2i", 0.1507, 0.4469, 0.067], ["C", "2i", 0.1859, 0.9525, 0.3686], ["C", "2i", 0.2025, 0.2805, 0.8217], ["C", "2i", 0.2147, 0.1373, 0.2162], ["C", "2i", 0.2482, 0.5922, 0.0952], ["C", "2i", 0.3103, 0.6898, 0.6114], ["C", "2i", 0.3266, 0.3909, 0.8035], ["C", "2i", 0.3483, 0.6382, 0.0092], ["C", "2i", 0.3881, 0.5475, 0.882], ["O", "2i", 0.002, 0.195, 0.9339], ["O", "2i", 0.0434, 0.2978, 0.5158], ["O", "2i", 0.136, 0.9464, 0.8825], ["O", "2i", 0.1593, 0.1432, 0.7262], ["O", "2i", 0.2766, 0.9167, 0.4354], ["O", "2i", 0.3204, 0.217, 0.1947], ["O", "2i", 0.3211, 0.8485, 0.6984], ["Br", "2i", 0.0358, 0.439, 0.2188], ["Br", "2i", 0.4194, 0.3129, 0.6374], ["Br", "2i", 0.4489, 0.8534, 0.079]], "relaxed_in": "r²SCAN+rVV10", "starting_structure": "a measured one from the Crystallography Open Database"}, "values": {"mean_charges_e": {"Re": 1.67, "H": 0.28, "C": 0.42, "O": -1.21, "Br": -0.02}, "charges_of_unlike_sites_e": {"H1": 0.64, "H2": 0.65, "H3": 0.03, "H4": 0.12, "H5": 0.05, "H6": 0.62, "H7": 0.03, "H8": 0.14, "C1": 0.87, "C2": 0.81, "C3": -0.09, "C4": 0.84, "C5": 0.85, "C6": 0.86, "C7": 0.08, "C8": 0.46, "C9": -0.09, "C10": -0.07, "C11": 0.07, "O1": -1.2, "O2": -1.22, "O3": -1.25, "O4": -1.18, "O5": -1.24, "O6": -1.23, "O7": -1.17}, "mean_basin_volumes_Å3": {"Re": 13.6, "H": 4.5, "C": 9.5, "O": 16.5, "Br": 33.2}}, "ground_state": {"method": "r²SCAN+rVV10", "program": "our DFT code", "energy_above_hull_meV_per_atom": 253, "magnetic_order": "none"}, "run_times": {"this_property": ["Our DFT code, r²SCAN+rVV10 single point with Bader charges (60 atoms, 60 k-points): 63 s on 16 vCPUs (Intel Xeon)."]}}